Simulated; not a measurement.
{"formula": "ZnS", "space_group": "F-43m", "property": "point defect", "of": {"defect": "S on Zn's site"}, "method": {"name": "r²SCAN supercell at one k-point, searched from several starting structures in PBEsol, corrected for its size, and set against HSE06's band edges, with the energies of the states that are stable or nearly so from a larger supercell of 128 atoms", "program": "VASP 6.6.1, with our DFT code for the band edges and the permittivity, and pydefect 0.10.1 for the correction", "known_error": "This sort of defect wasn't checked systematically, but donors' levels deeper than 0.1 eV were 0.4 eV from measured ones on average, and anion vacancies' 0.6 eV; formation energies were 0.5 eV off for Schottky and Frenkel pairs, nearly all in halides, and a like calculation of neutral oxygen vacancies was 0.8 eV off; those tests had no larger supercell."}, "notes": ["The remaining notes are on the crystal's structure and ground state.", "The gap in r²SCAN is typically 20 to 30% too narrow, by our tests."], "caution": "Some of these results are doubtful; see the notes after them.", "values": {"host_band_gap_eV": 3.37, "stable_charges": [2, 1, 0, -1, -2], "transition_levels": [{"charges": "+2/+1", "above_valence_band_eV": 0.26, "below_conduction_band_eV": 3.11}, {"charges": "+1/0", "above_valence_band_eV": 0.73, "below_conduction_band_eV": 2.64}, {"charges": "0/-1", "above_valence_band_eV": 1.98, "below_conduction_band_eV": 1.39}, {"charges": "-1/-2", "above_valence_band_eV": 2.43, "below_conduction_band_eV": 0.94}], "formation_energy_with_fermi_level_at_valence_band_top_eV": {"+2": 1.48, "+1": 1.74, "0": 2.48, "-1": 4.46, "-2": 6.89}, "formation_energy_with_fermi_level_in_mid_gap_eV": 2.48, "growth_for_these_energies": {"favours_the_defect": "most", "chemical_potentials_from_elements_at_0_K_eV": {"S": 0.0, "Zn": -1.96}, "in_equilibrium_with": ["elemental S"]}, "opposite_growth": {"chemical_potentials_from_elements_at_0_K_eV": {"S": -1.96, "Zn": 0.0}, "in_equilibrium_with": ["elemental Zn"], "adds_to_formation_energy_eV": 3.93}, "unpaired_electrons": {"+2": 0, "+1": 1, "0": 0, "-1": 1, "-2": 0}, "capture_of_a_carrier": {"charge_before": -1, "captures": "hole", "zero_phonon_line_eV": 1.98, "relaxation_energy_eV": 1.07, "mean_phonon_energy_meV": 11, "huang_rhys_factor": 100.7, "classical_barrier_to_nonradiative_capture_eV": 0.2, "emission_peak_if_radiative_eV": 0.92, "emission_width_at_300_K_eV": 0.56}}, "structure": {"cell": {"a": 5.39}, "sites": [["Zn", "4a", 0, 0, 0], ["S", "4c", 0.25, 0.25, 0.25]], "relaxed_in": "r²SCAN", "starting_structure": "a measured one from the Crystallography Open Database"}, "ground_state": {"method": "r²SCAN", "program": "our DFT code", "energy_above_hull_meV_per_atom": 0, "magnetic_order": "none"}, "notes_on_the_results": {"notes": ["Charges from +4 to −2 were calculated, in a supercell of 54 atoms whose images lie 11.4 Å apart. There, at one mean-value k-point, away from Γ, VASP relaxed 25 defect structures with PBEsol, and then, with r²SCAN, the best at each charge that the defect held. A relaxation stops, often at its first step in the second functional, once it is predicted to gain under 4 meV more in the first or 8 meV in the second, and that gain is counted. One that runs out of steps may have up to 50 meV left. The size correction (after Kumagai and Oba) uses a static permittivity of 8.5.", "Aligned by the mean electrostatic potential, HSE06's valence-band top lies 0.46 eV below r²SCAN's, and its conduction-band bottom 0.20 eV above r²SCAN's, whose gap is 2.71 eV with the supercell's settings. Unless it is said below, a deep level stays put while those edges move, so its depth changes by that edge's shift.", "With r²SCAN, VASP also relaxed the states that are stable or nearly so in a larger supercell, of 128 atoms whose images lie 15.2 Å apart, and corrected them likewise. That changed their energies by +0.21 eV at +2, +0.15 eV at +1, +0.07 eV at 0, +0.20 eV at −1 and +0.01 eV at −2. The results include those changes, while the structures, the relaxation that follows a capture and any other state's energy are the first cell's. Counting from the valence-band top, the first cell alone gave (+2/+1) at 0.32 eV; (+1/0) at 0.82 eV; (0/−1) at 1.85 eV; (−1/−2) at 2.63 eV. A still larger cell might move (0/−1) and (−1/−2) by up to as much again, either way.", "At a charge of +2, it has 2 S at 2.11 Å, where Zn had 4 S at 2.33 Å. At a charge of +1, with one unpaired electron and 80% of the atoms' spin on two S, it has 3 S at 2.16 to 2.46 Å, where Zn had 4 S at 2.33 Å, and lies 0.6 Å off the site. At a charge of 0, it has 3 S at 2.21 to 2.43 Å, where Zn had 4 S at 2.33 Å, and lies 0.8 Å off the site. At a charge of −1, with one unpaired electron and 64% of the atoms' spin on one S, it has 2 S at 2.30 Å, where Zn had 4 S at 2.33 Å, and lies 1.2 Å off the site. At a charge of −2, it has 2 S at 2.19 to 2.62 Å and 2 Zn at 2.41 to 2.54 Å, where Zn had 4 S at 2.33 Å, and lies 1.5 Å off the site, and one S atom has moved 1.0 Å away from the defect's site.", "At a charge of −1 the defect can capture a hole from the valence-band top, which frees 1.98 eV. The atoms then move, by 5.8 amu^½ Å in mass-weighted distance, and give 1.07 eV to phonons, so the emission peaks at 0.92 eV. Of that relaxation, 0.11 eV is the correction for the cell's size, mostly for the ions' polarisation beyond it. The motion and its forces are only those within the cell. By the forces that set off that motion, the phonons' mean energy is 11 meV, and so the Huang–Rhys factor is 101. That makes the band 0.25 eV wide at half its height in the cold, and 0.56 eV at 300 K. The two states' parabolas cross 0.20 eV up, which is the classical barrier to capture without light. Any error in HSE06's gap passes into these energies. Stiff modes rule the phonons' mean energy, so the Huang–Rhys factor is a lower bound. In our tests in GaN, this method's emission peaks were 0.15 to 0.9 eV too low.", "That near the valence-band top, and at so high a charge, (+2/+1) may not lie in the gap at all, given the error of the correction for the cell's size.", "The level (+2/+1) lies inside r²SCAN's own valence band, and would leave the gap if it moved with that edge to HSE06's. Only the nearest neighbours are listed, so longer bonds may be left out. HSE06 often makes so wide a gap too narrow, by a few tenths of an eV or, in the widest, by over 2 eV, so levels may lie further from one edge or both than is given, and one just inside the true gap may be missed. The edges' error also passes into the formation energies of charged states, and of those with a shallow or localised carrier."]}, "run_times": {"this_property": ["Our DFT code, r²SCAN single point (2 atoms, 6×6×6 k-mesh): 4 s on 4 vCPUs (AMD EPYC).", "Our DFT code, HSE06 single point (2 atoms, 6×6×6 k-mesh): 4 s on 16 vCPUs (AMD EPYC).", "Our DFT code, r²SCAN single point with band energies (2 atoms, 432 k-points, bands at 4 k-points): 3 s on 4 vCPUs (AMD EPYC).", "Our DFT code, r²SCAN DFPT Γ-point phonons, permittivity and Born charges with their ground state (2 atoms, 7×7×7 k-mesh, 7×7×7 k-mesh for the density and further k-points of its own for the field's response): 7 s on 4 vCPUs (AMD EPYC).", "pydefect, finite-size charge corrections, 28 runs: 2 to 3 s each on 4 vCPUs, summing to 57 s.", "Its runs, timed or not, include those on the perfect crystal, and any on an element, but not those behind its hull of competing phases."]}}